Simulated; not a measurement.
{"material": "amorphous CaSiO₃ on 4H-SiC", "family": "amorphous insulators on GaN and silicon carbide", "design": {"channel": "4H-SiC", "host": "Si", "guest": "Ca", "share": 0.5, "nitrogen": 0}, "what": "one cell of amorphous CaSiO₃", "formula": "Ca23O69Si23", "method": "Quenched from the melt with the learned potential PET-MAD, which also gave the vibrations, and relaxed with its cell in r²SCAN (our DFT code). The gap with vibrations is from one snapshot, so its difference from the gap at rest is noisy. A gap is at Γ. It passes over one filled level for every 20 anions, and up to as many empty ones that are spread over fewer than ten atoms. The optical permittivity is from r²SCAN in VASP.", "check_against_measurements": {"summary": "Barriers for holes were compared with 18 photoemission values from three groups, mostly of simple oxides on GaN. A change of insulator within one group's values was 0.63 eV off, against 1.03 eV for predicting no change, but among the metal oxides alone it was hardly better than predicting no change. Barriers for electrons failed the same check (1.6 eV off, no better than no change), and oxynitrides, the interface's own dipole and the other properties are unchecked.", "properties": {"barrier for holes": {"bar": "missed, with an error in a change of 0.63 eV, where 0.5 was allowed and predicting no change gives 1.03", "least_change_taken_as_resolved": "0.65 eV"}}, "failed": {"barrier for electrons": "an error in a change of 1.63 eV, against a bar of 0.50 and 1.60 for predicting no change"}}, "known_limit": "Against 12 measured cases on GaN and SiC, ten of this method's conduction edges were within about 0.8 eV, as often high as low. MgO's was about 3 eV too low, and that of an oxide of Al and Ti 1.5 eV too high. So a change in the barrier for electrons between insulators was no better than predicting none.", "caveats": ["By our own rule, a cell is partly crystallised if its cations' strongest Bragg peak is over half a perfect crystal's. Glassy ones have 0.15 to 0.4 of it, and some lie between.", "The hybrid's gaps of these glasses can miss those of real films by about 2 eV either way. Silica's is 9.9 eV against a measured 8.9 (Afanas'ev and Stesmans, 2000), and MgO's barriers on GaN are 2.3 eV for holes and 0.1 for electrons, against a measured 1.2 and 2.8 (Supardan and colleagues, 2019)."], "quench_ps": 14.1, "partly_crystallised": false, "density_g_cm3": 2.589, "optical_permittivity_zz": 2.514, "gap_ev": {"r2scan": 4.628, "hse06": 5.641, "dielectric_dependent_pbe0": 7.773, "dielectric_dependent_pbe0_with_vibrations": 7.346}, "cations": {"Ca": {"anions_around": 5.696, "median_bond_angstrom": 2.384}, "Si": {"anions_around": 4.0, "median_bond_angstrom": 1.627}}, "largest_force_left_ev_angstrom": 0.038, "structure_from_learned_potential": {"lattice_angstrom": [[11.954, 0.0, 0.0], [0.0, 11.954, 0.0], [0.0, 0.0, 11.954]], "sites_fractional": [["O", 0.8498, 0.1258, 0.635], ["Si", 0.7475, 0.8286, 0.1014], ["Si", 0.9847, 0.1605, 0.5952], ["O", 0.9807, 0.672, 0.2326], ["O", 0.9579, 0.3574, 0.9037], ["O", 0.1376, 0.4069, 0.7545], ["O", 0.5357, 0.0886, 0.0411], ["Ca", 0.1182, 0.9451, 0.5343], ["O", 0.0187, 0.3321, 0.2504], ["O", 0.6268, 0.8499, 0.1568], ["O", 0.7506, 0.3037, 0.7267], ["O", 0.285, 0.0479, 0.5036], ["O", 0.2547, 0.3993, 0.1707], ["O", 0.7508, 0.2661, 0.333], ["O", 0.2959, 0.359, 0.4641], ["Si", 0.4908, 0.4411, 0.7804], ["Si", 0.7845, 0.1706, 0.7482], ["O", 0.0204, 0.7941, 0.754], ["O", 0.0775, 0.1134, 0.6825], ["Si", 0.2487, 0.3651, 0.8148], ["Ca", 0.1397, 0.7103, 0.3703], ["Ca", 0.8617, 0.0582, 0.005], ["Si", 0.5633, 0.4021, 0.1889], ["Si", 0.2765, 0.489, 0.4301], ["Ca", 0.2241, 0.629, 0.9543], ["O", 0.4464, 0.889, 0.5066], ["Ca", 0.4432, 0.1966, 0.9138], ["Ca", 0.0573, 0.1905, 0.8663], ["Ca", 0.8336, 0.724, 0.884], ["O", 0.2968, 0.5804, 0.5278], ["O", 0.2171, 0.6854, 0.7622], ["O", 0.6646, 0.1108, 0.7655], ["O", 0.9895, 0.2939, 0.5751], ["O", 0.9566, 0.6069, 0.6478], ["O", 0.4682, 0.023, 0.8196], ["Ca", 0.9543, 0.0344, 0.3088], ["O", 0.8674, 0.1548, 0.8483], ["O", 0.1207, 0.2626, 0.0649], ["O", 0.3987, 0.9797, 0.314], ["Si", 0.3427, 0.949, 0.4315], ["O", 0.2169, 0.8975, 0.7019], ["Ca", 0.7163, 0.396, 0.945], ["O", 0.2652, 0.6092, 0.1381], ["O", 0.3558, 0.4348, 0.7635], ["Ca", 0.1506, 0.5512, 0.6403], ["O", 0.5318, 0.5691, 0.7818], ["O", 0.4604, 0.4796, 0.1449], ["O", 0.5738, 0.4003, 0.3277], ["Si", 0.6977, 0.3842, 0.3873], ["Ca", 0.8394, 0.3098, 0.1691], ["Ca", 0.8007, 0.5818, 0.2003], ["Ca", 0.5819, 0.9318, 0.3148], ["O", 0.7742, 0.7021, 0.0645], ["O", 0.5097, 0.747, 0.6521], ["O", 0.1405, 0.1522, 0.267], ["Si", 0.9896, 0.7367, 0.6301], ["O", 0.9483, 0.1503, 0.1529], ["Ca", 0.553, 0.916, 0.9698], ["Si", 0.6783, 0.3836, 0.6378], ["O", 0.3341, 0.2213, 0.0602], ["O", 0.7012, 0.7166, 0.748], ["Si", 0.5459, 0.0606, 0.717], ["Si", 0.2468, 0.3192, 0.0592], ["O", 0.3557, 0.5279, 0.3251], ["O", 0.6026, 0.9548, 0.6453], ["Si", 0.3367, 0.5111, 0.1927], ["Ca", 0.7856, 0.9597, 0.5515], ["O", 0.2244, 0.9603, 0.0794], ["O", 0.7778, 0.0434, 0.3866], ["O", 0.7477, 0.4941, 0.6433], ["O", 0.2668, 0.231, 0.8155], ["O", 0.0622, 0.5532, 0.9828], ["Si", 0.5696, 0.7009, 0.7748], ["O", 0.6714, 0.0992, 0.2143], ["Ca", 0.1126, 0.2986, 0.4172], ["O", 0.0351, 0.8358, 0.0848], ["Si", 0.6176, 0.169, 0.1077], ["O", 0.5773, 0.1334, 0.4092], ["O", 0.542, 0.2719, 0.1573], ["Si", 0.6931, 0.1397, 0.3458], ["O", 0.7745, 0.4899, 0.3715], ["O", 0.7569, 0.9029, 0.9867], ["O", 0.8527, 0.5371, 0.8861], ["Si", 0.9773, 0.805, 0.2043], ["O", 0.6681, 0.3346, 0.5115], ["Si", 0.5564, 0.8485, 0.573], ["O", 0.1453, 0.5045, 0.3889], ["O", 0.6794, 0.4419, 0.1349], ["Ca", 0.0754, 0.5089, 0.1823], ["O", 0.2531, 0.403, 0.9503], ["Si", 0.1191, 0.92, 0.0113], ["O", 0.9025, 0.4644, 0.092], ["O", 0.6553, 0.8174, 0.4884], ["O", 0.0002, 0.0875, 0.481], ["O", 0.1659, 0.8264, 0.9161], ["O", 0.5448, 0.386, 0.6657], ["Ca", 0.303, 0.0788, 0.1838], ["Ca", 0.2856, 0.0816, 0.6948], ["Si", 0.1569, 0.8066, 0.782], ["Ca", 0.4656, 0.2586, 0.4975], ["O", 0.4719, 0.1456, 0.6455], ["Ca", 0.9226, 0.4293, 0.7203], ["O", 0.102, 0.7412, 0.555], ["O", 0.8904, 0.8092, 0.5756], ["Si", 0.0611, 0.2212, 0.1834], ["O", 0.0437, 0.0156, 0.9528], ["O", 0.255, 0.8456, 0.4326], ["O", 0.5186, 0.7652, 0.8772], ["Si", 0.951, 0.4792, 0.9636], ["Ca", 0.7633, 0.66, 0.5724], ["O", 0.7236, 0.2191, 0.0393], ["O", 0.8497, 0.8633, 0.1937], ["Ca", 0.3166, 0.7512, 0.5988], ["O", 0.5368, 0.3685, 0.8833], ["O", 0.0364, 0.8669, 0.3096]]}, "structure_after_r2scan": {"lattice_angstrom": [[11.955, 0.243, 0.025], [0.243, 11.715, 0.215], [0.025, 0.215, 12.244]], "sites_fractional": [["O", 0.8718, 0.1357, 0.6302], ["Si", 0.7484, 0.831, 0.0938], ["Si", 0.0004, 0.1806, 0.5951], ["O", 0.9646, 0.6685, 0.2232], ["O", 0.9583, 0.3534, 0.8988], ["O", 0.1445, 0.4176, 0.7622], ["O", 0.5275, 0.0779, 0.0626], ["Ca", 0.1242, 0.9637, 0.5541], ["O", 0.0182, 0.33, 0.2484], ["O", 0.6321, 0.8363, 0.1607], ["O", 0.7546, 0.3072, 0.7176], ["O", 0.3033, 0.0644, 0.5088], ["O", 0.2487, 0.3994, 0.1717], ["O", 0.7359, 0.2491, 0.3344], ["O", 0.2949, 0.3554, 0.4549], ["Si", 0.5002, 0.438, 0.7866], ["Si", 0.7946, 0.1716, 0.7367], ["O", 0.0284, 0.8177, 0.7487], ["O", 0.0909, 0.1219, 0.6818], ["Si", 0.2542, 0.3689, 0.8225], ["Ca", 0.1381, 0.719, 0.3751], ["Ca", 0.8631, 0.0561, 0.0119], ["Si", 0.5571, 0.3986, 0.1887], ["Si", 0.2698, 0.4893, 0.4227], ["Ca", 0.215, 0.6209, 0.9476], ["O", 0.4375, 0.8731, 0.5028], ["Ca", 0.4472, 0.1972, 0.9272], ["Ca", 0.0586, 0.1895, 0.8662], ["Ca", 0.8344, 0.7248, 0.881], ["O", 0.285, 0.5816, 0.5172], ["O", 0.2142, 0.6823, 0.7551], ["O", 0.6834, 0.0997, 0.7196], ["O", 0.0005, 0.3176, 0.5843], ["O", 0.9533, 0.6267, 0.6627], ["O", 0.4959, 0.04, 0.8332], ["Ca", 0.9807, 0.0379, 0.3172], ["O", 0.8599, 0.1508, 0.847], ["O", 0.1186, 0.2691, 0.0639], ["O", 0.4016, 0.9897, 0.3214], ["Si", 0.3416, 0.9574, 0.4349], ["O", 0.2313, 0.9007, 0.7022], ["Ca", 0.7207, 0.3818, 0.9519], ["O", 0.2535, 0.612, 0.1278], ["O", 0.3648, 0.4325, 0.7739], ["Ca", 0.1417, 0.5511, 0.6344], ["O", 0.5374, 0.5665, 0.8045], ["O", 0.4512, 0.4779, 0.1438], ["O", 0.5686, 0.4027, 0.3237], ["Si", 0.6916, 0.3748, 0.3816], ["Ca", 0.8352, 0.3075, 0.1851], ["Ca", 0.7895, 0.5778, 0.1889], ["Ca", 0.5788, 0.9104, 0.3173], ["O", 0.7818, 0.7047, 0.0543], ["O", 0.5081, 0.7333, 0.6528], ["O", 0.1486, 0.145, 0.2568], ["Si", 0.9869, 0.7575, 0.6355], ["O", 0.9521, 0.1492, 0.1552], ["Ca", 0.5462, 0.9107, 0.9741], ["Si", 0.6808, 0.3905, 0.6278], ["O", 0.3332, 0.2199, 0.0661], ["O", 0.6946, 0.7208, 0.7591], ["Si", 0.5511, 0.0649, 0.7166], ["Si", 0.2442, 0.3216, 0.0627], ["O", 0.3433, 0.5346, 0.3173], ["O", 0.5773, 0.9461, 0.6509], ["Si", 0.3267, 0.5133, 0.1886], ["Ca", 0.7598, 0.9824, 0.5596], ["O", 0.2345, 0.9463, 0.071], ["O", 0.8071, 0.0356, 0.3881], ["O", 0.7532, 0.4994, 0.6223], ["O", 0.2694, 0.231, 0.8277], ["O", 0.0503, 0.552, 0.9794], ["Si", 0.5631, 0.7015, 0.7813], ["O", 0.6569, 0.0778, 0.2347], ["Ca", 0.11, 0.3035, 0.411], ["O", 0.0454, 0.8225, 0.0758], ["Si", 0.6118, 0.1542, 0.1256], ["O", 0.6019, 0.0948, 0.4404], ["O", 0.5371, 0.2644, 0.1694], ["Si", 0.701, 0.1164, 0.3551], ["O", 0.7808, 0.4632, 0.344], ["O", 0.7433, 0.9123, 0.9828], ["O", 0.8439, 0.5342, 0.8831], ["Si", 0.9762, 0.8023, 0.1898], ["O", 0.6661, 0.3373, 0.5082], ["Si", 0.5472, 0.8422, 0.5757], ["O", 0.1378, 0.5074, 0.3848], ["O", 0.6699, 0.4363, 0.1291], ["Ca", 0.0656, 0.511, 0.1753], ["O", 0.2555, 0.4078, 0.9542], ["Si", 0.1266, 0.9124, 0.0076], ["O", 0.893, 0.4529, 0.0836], ["O", 0.6511, 0.819, 0.4954], ["O", 0.0294, 0.123, 0.4778], ["O", 0.1729, 0.824, 0.9093], ["O", 0.5527, 0.4016, 0.669], ["Ca", 0.3084, 0.065, 0.1738], ["Ca", 0.2908, 0.0916, 0.7019], ["Si", 0.1642, 0.8105, 0.7786], ["Ca", 0.4438, 0.2169, 0.4808], ["O", 0.4685, 0.1527, 0.6508], ["Ca", 0.9157, 0.439, 0.7225], ["O", 0.0943, 0.7549, 0.5541], ["O", 0.8818, 0.8334, 0.5894], ["Si", 0.0631, 0.2203, 0.1799], ["O", 0.0485, 0.0158, 0.9558], ["O", 0.242, 0.8684, 0.435], ["O", 0.5012, 0.7742, 0.8699], ["Si", 0.9445, 0.474, 0.9601], ["Ca", 0.764, 0.6797, 0.5908], ["O", 0.7205, 0.2013, 0.061], ["O", 0.8541, 0.8744, 0.1697], ["Ca", 0.3147, 0.7447, 0.5967], ["O", 0.5488, 0.3529, 0.8823], ["O", 0.0369, 0.8605, 0.2902]]}, "run_times": ["r²SCAN and HSE06 on the channel's crystal in our DFT code (8 atoms): 8 s on 16 vCPUs (Intel Xeon).", "melt, quench and vibrations of the glass with PET-MAD, 6 runs (115 atoms): 2,171 to 2,565 s each on 4 vCPUs (AMD EPYC).", "r²SCAN relaxation of the glass in our DFT code, 6 runs (115 atoms): 167 to 772 s each on 16 vCPUs (AMD EPYC, Intel Xeon).", "levels of the glass in our DFT code, once with HSE06 and twice with dielectric-dependent PBE0, 6 runs (115 atoms): 275 to 864 s each on 16 vCPUs (AMD EPYC, Intel Xeon).", "melt and quench of the insulator on the channel with PET-MAD, 10 runs (285 atoms): 817 to 3,492 s each on 16 vCPUs (AMD EPYC, Intel Xeon).", "r²SCAN relaxation of the stack in our DFT code, 10 runs (381 atoms): 195 to 561 s each on 16 vCPUs (AMD EPYC, Intel Xeon)."]}